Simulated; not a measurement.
{"formula": "BaNpO2(PO4)·H2O", "space_group": "P2_1/c", "property": "relaxed structure and formation energy", "method": {"name": "r²SCAN", "program": "dft", "known_error": "On compounds of Pa to Cm in our tests, with or without rVV10, it missed over 50 measured formation enthalpies by 0.07 to 0.08 eV per atom and 147 volumes by 2.2% on average."}, "notes": ["A learned potential took the relaxation's first steps, and DFT finished it. No distortion of lower symmetry was looked for, except any that an order of spins or orbitals brings, so the crystal may be unstable against one.", "The values with spin–orbit coupling rest on a further run, with no atom moved and the spins started along c. All the others leave it out. With Pa to Cm we haven't tested the coupling's effect on the formation energy against measurement, and it can differ much between functionals and between programs.", "The hull is built from a list of measured and predicted phases of these elements, in the same method. Most of those were relaxed by a learned potential and then loosely by DFT, which in a few left the potential's cell as it was.", "In our tests the cohesive energies of Th to Cm missed by up to 1 eV per atom.", "A label such as H1 counts that element's sites, in the structure's order.", "Our list of phases has no other structure of this formula, so none was compared.", "A partly filled 5f shell has several states in r²SCAN, and a calculation can end in one that is up to 0.1 eV per atom above the lowest, with another gap and another ranking of the magnetic orders.", "The moments on neptunium are the spins alone, without the orbital moment, which opposes the spin and is usually as large or larger. The real moments on neptunium, and their order, may be quite different, or they may vanish.", "Neptunium has no stable isotope, so this crystal is radioactive.", "With spin–orbit coupling a gap in r²SCAN is usually too narrow, so it needn't be nearer the real one than the gap without.", "r²SCAN can choose the wrong magnetic order, or give one to a crystal that really has none."], "caution": "Some of these results are doubtful; see the notes after them.", "structure": {"cell": {"a": 6.85, "b": 7.082, "c": 13.221, "beta": 102.56}, "sites": [["Ba", "4e", 0.0718, 0.0576, 0.3537], ["Np", "4e", 0.4724, 0.2303, 0.1788], ["H", "4e", 0.1098, 0.0681, 0.9788], ["H", "4e", 0.1528, 0.5394, 0.3848], ["P", "4e", 0.4166, 0.7149, 0.077], ["O", "4e", 0.0732, 0.0637, 0.904], ["O", "4e", 0.2022, 0.2328, 0.6735], ["O", "4e", 0.2052, 0.6524, 0.0291], ["O", "4e", 0.2497, 0.7041, 0.3048], ["O", "4e", 0.4262, 0.6057, 0.6452], ["O", "4e", 0.4492, 0.2372, 0.5009], ["O", "4e", 0.478, 0.0639, 0.3408]], "relaxed_in": "r²SCAN", "before_relaxation": {"source": "a calculated one from the Materials Project", "space_group": "P2_1/c", "cell": {"a": 6.979, "b": 7.119, "c": 13.313, "beta": 102.23}, "sites": [["Ba", "4e", 0.0707, 0.0522, 0.353], ["Np", "4e", 0.4744, 0.2307, 0.1786], ["H", "4e", 0.1068, 0.0665, 0.9703], ["H", "4e", 0.1542, 0.5379, 0.3754], ["P", "4e", 0.4176, 0.7165, 0.0774], ["O", "4e", 0.0752, 0.0667, 0.8954], ["O", "4e", 0.2058, 0.2323, 0.6718], ["O", "4e", 0.2077, 0.6555, 0.031], ["O", "4e", 0.2491, 0.7041, 0.3045], ["O", "4e", 0.431, 0.6042, 0.6466], ["O", "4e", 0.4523, 0.2397, 0.5024], ["O", "4e", 0.4767, 0.0645, 0.3411]]}}, "values": {"formation_energy_eV_per_atom": -2.63, "energy_above_hull_meV_per_atom": 0, "cohesive_energy_eV_per_atom": 5.49, "band_gap_eV": 1.83, "gap_is_direct": false, "least_direct_gap_eV": 1.86, "density_g_per_cm3": 5.51, "volume_Å3_per_atom": 13.04, "magnetic_order": "antiferromagnetic", "kind_of_order_is_decided_in_this_method": false, "net_moment_μB_per_formula_unit": 0.0, "formation_energy_with_spin_orbit_eV_per_atom": -2.635, "band_gap_with_spin_orbit_eV": 1.67, "dimensions_of_bonding": 3, "is_polar": false, "nearest_neighbours_Å": {"H–O": 0.97, "P–O": 1.52, "Np–O": 1.86, "Ba–O": 2.74}, "neighbours": {"Ba": "10 O at 2.74 to 3.44 Å [2 more O at 4.01 to 4.03 Å]", "Np": "7 O (2 at 1.86 to 1.88 and 5 at 2.33 to 2.56 Å, the nearest two 175° apart) [distorted NpO₇ pentagonal bipyramid]", "H1": "1 O at 0.97 Å, facing 1 O at 2.38 Å (O–H···O 127°)", "H2": "1 O at 0.98 Å, facing 1 O at 1.80 Å (O–H···O 159°)", "P": "4 O at 1.52 to 1.58 Å", "O1": "2 H at 0.97 and 0.98 Å (105° apart) and 2 Ba at 2.76 and 3.44 Å (Ba–O–Ba 91°)", "O2": "1 Np at 1.86 Å and 2 Ba at 2.75 and 3.10 Å", "O3": "1 P at 1.52 Å and 2 Ba at 2.74 and 2.78 Å", "O4": "1 H at 1.80 Å (bonded to another atom), 1 Np at 1.88 Å and 2 Ba at 2.88 and 2.92 Å", "O5": "1 P at 1.55 Å and 2 Np at 2.43 and 2.56 Å", "O6": "1 P at 1.53 Å, 1 Np at 2.33 Å and 1 Ba at 3.15 Å", "O7": "1 P at 1.58 Å, 2 Np at 2.41 and 2.44 Å and 1 Ba at 2.83 Å"}, "shortest_distances_of_other_pairs_Å": {"Ba–P": 3.6, "Ba–Np": 3.99, "Np–Np": 3.99}, "lowest_mixture_of_other_formulas": [{"formula": "Ba2NpO2(PO4)2", "space_group": "C2/m", "share_of_atoms": 0.625, "formation_energy_eV_per_atom": -3.041, "structure_is_by_analogy": true}, {"formula": "H2O", "space_group": "Cmc2_1", "share_of_atoms": 0.25, "formation_energy_eV_per_atom": -1.045, "structure_is_from": "the Materials Project"}, {"formula": "NpO2", "space_group": "Fm-3m", "share_of_atoms": 0.125, "formation_energy_eV_per_atom": -3.689, "structure_is_from": "the Materials Project"}], "energy_above_that_mixture_meV_per_atom": -7}, "measured": ["Measured: volume 13.16 Å³/atom (diffraction)."], "notes_on_the_results": {"notes": ["The lowest orders that were compared lie within 1 meV per magnetic atom of each other, so in this method the crystal would order only below about 10 K, if at all, unless other pairs of spins couple more strongly.", "Through its 10 O, Ba shares faces with 2 Ba, edges with 1 Ba, 2 Np and 1 P, and corners with 3 Np and 2 P. Through its 7 O, Np shares edges with 2 Ba, 2 Np and 1 P, and corners with 3 Ba and 3 P. Through its 4 O, P shares edges with 1 Ba and 1 Np, and corners with 2 Ba and 3 Np.", "The formation energy is relative to bcc Ba, α-Np, H₂ molecules, black P (measured enthalpies usually start from red P or else from white P, which lies higher) and O₂ molecules.", "The relaxed crystal is itself among the listed phases, one from the Materials Project, and the Materials Project or the COD lists a sample in its space group.", "The magnetic order is undecided, since the lowest states are too close to rank with confidence.", "The gap depends on the order: in r²SCAN and on the same k-points, another state, with a net moment of 1.0 μB per formula unit, has a gap that is 0.07 eV narrower.", "The band gap is indirect, from the zone-boundary point k = (0.5, 0.5, 0) to the zone-boundary point k = (0.5, 0, 0). The least direct gap lies at the zone-boundary point k = (0.5, 0, 0). r²SCAN puts the filled 5f levels of neptunium too high and the empty ones too low, so the real gap may be much wider than r²SCAN's, as it was by 1.5 to 2 eV in our tests of three dioxides. Here k is in the reciprocal axes of the conventional cell.", "Its band edges weren't searched for again with spin–orbit coupling, so its gap with that may be too wide."]}, "run_times": {"relaxation_and_ground_state": ["The learned potential PET-OMat, first guess at the structure, which DFT may not use (48 atoms): 18 s on 4 vCPUs (AMD EPYC).", "r²SCAN single point, 30 runs: from 17 s (48 atoms, 16 k-points, light settings) to 6.4 min (48 atoms, 72 k-points, spin-polarised) on 16 vCPUs (AMD EPYC), summing to 57 min.", "r²SCAN single point, 4 runs (96 atoms, 12 k-points, spin-polarised, light settings): 2.8 to 3.5 min each on 32 vCPUs (AMD EPYC), summing to 13 min.", "r²SCAN relaxation (48 atoms, 18 k-points, spin-polarised, 14 steps): 6.8 min on 16 vCPUs (AMD EPYC).", "r²SCAN single point with band energies, 3 runs (48 atoms, spin-polarised): from 76 s (12 k-points, bands at 13 k-points) to 5.6 min (72 k-points, bands at 67 k-points) on 16 vCPUs (AMD EPYC), summing to 12 min.", "r²SCAN+SOC single point with band energies (48 atoms, 12 k-points, bands at 13 k-points): 13 min on 16 vCPUs (AMD EPYC).", "Together these used 30 vCPU-hours."]}}